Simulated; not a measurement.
{"formula": "BaZn(BO3)F", "space_group": "P-6", "property": "point defect", "of": {"defect": "N on O's site"}, "method": {"name": "r²SCAN supercell at one k-point, searched from several starting structures in PBEsol, corrected for its size, and set against HSE06's band edges", "program": "VASP 6.6.1, with our DFT code for the band edges and the permittivity, and pydefect 0.10.1 for the correction", "known_error": "Twenty-four acceptors' levels were 0.26 eV from measured ones on average, and mostly too deep; formation energies were 0.5 eV off for Schottky and Frenkel pairs, nearly all in halides, and a like calculation of neutral oxygen vacancies was 0.8 eV off."}, "notes": ["Charges from +1 to −1 were calculated, in a supercell of 56 atoms whose images lie 10.0 Å apart. There, at one mean-value k-point, away from Γ, VASP relaxed nine defect structures with PBEsol, and then, with r²SCAN, the best at each charge that the defect held. A relaxation stops, often at its first step in the second functional, once it is predicted to gain under 4 meV more in the first or 8 meV in the second, and that gain is counted. One that runs out of steps may have up to 50 meV left. The size correction (after Kumagai and Oba) uses a static permittivity of 8.9 to 11.7 by axis.", "The remaining notes are on the crystal's structure and ground state.", "The gap in r²SCAN is typically 20 to 30% too narrow, by our tests."], "caution": "Some of these results are doubtful; see the notes after them.", "values": {"host_band_gap_eV": 5.47, "stable_charges": [1, 0, -1], "transition_levels": [{"charges": "+1/0", "above_valence_band_eV": 0.68, "below_conduction_band_eV": 4.8}, {"charges": "0/-1", "above_valence_band_eV": 2.77, "below_conduction_band_eV": 2.71}], "formation_energy_with_fermi_level_at_valence_band_top_eV": {"+1": 1.96, "0": 2.63, "-1": 5.4}, "formation_energy_with_fermi_level_in_mid_gap_eV": 2.63, "growth_for_these_energies": {"favours_the_defect": "most", "chemical_potentials_from_elements_at_0_K_eV": {"N": -1.03, "O": -3.27}, "in_equilibrium_with": ["the phases into which the crystal would decompose, in its place", "N₂ gas at 1000 K and 1 bar", "elemental Zn", "solid ZnO from the Materials Project"]}, "unpaired_electrons": {"+1": 0, "0": 1, "-1": 0}, "capture_of_a_carrier": {"charge_before": -1, "captures": "hole", "zero_phonon_line_eV": 2.77, "relaxation_energy_eV": 1.17, "mean_phonon_energy_meV": 67, "huang_rhys_factor": 17.4, "classical_barrier_to_nonradiative_capture_eV": 0.55, "emission_peak_if_radiative_eV": 1.6, "emission_width_at_300_K_eV": 0.71}}, "structure": {"cell": {"a": 5.062, "c": 4.294}, "sites": [["Ba", "1a", 0, 0, 0], ["Zn", "1d", "1/3", "2/3", 0.5], ["B", "1f", "2/3", "1/3", 0.5], ["O", "3k", 0.3837, 0.074, 0.5], ["F", "1c", "1/3", "2/3", 0]], "relaxed_in": "r²SCAN", "starting_structure": "a measured one from the Crystallography Open Database"}, "ground_state": {"method": "r²SCAN", "program": "our DFT code", "energy_above_hull_meV_per_atom": 8, "magnetic_order": "none"}, "notes_on_the_results": {"notes": ["Aligned by the mean electrostatic potential, HSE06's valence-band top lies 0.88 eV below r²SCAN's, and its conduction-band bottom 0.38 eV above r²SCAN's, whose gap is 4.21 eV with the supercell's settings. Unless it is said below, a deep level stays put while those edges move, so its depth changes by that edge's shift.", "At a charge of −1, it has 1 B at 1.40 Å and 1 Zn at 1.88 Å, where O had 1 B at 1.38 Å and 1 Zn at 1.95 Å. At a charge of 0, with one unpaired electron and 68% of the atoms' spin on one N, it has 1 B at 1.42 Å and 1 Zn at 1.91 Å, where O had 1 B at 1.38 Å and 1 Zn at 1.95 Å. At a charge of +1, it has 1 B at 1.38 Å and 1 Zn at 1.94 Å, where O had 1 B at 1.38 Å and 1 Zn at 1.95 Å, and lies 0.4 Å off the site.", "These energies put the crystal 8 meV per atom above its competing phases of other formulas, which is within the functional's error, so it is taken as level with them, which narrows the chemical potentials' range or fixes them.", "At a charge of −1 the defect can capture a hole from the valence-band top, which frees 2.77 eV. The atoms then move, by 2.8 amu^½ Å in mass-weighted distance, and give 1.17 eV to phonons, so the emission peaks at 1.60 eV. Of that relaxation, 0.49 eV is the correction for the cell's size, mostly for the ions' polarisation beyond it. The motion and its forces are only those within the cell. By the forces that set off that motion, the phonons' mean energy is 67 meV, and so the Huang–Rhys factor is 17. That makes the band 0.66 eV wide at half its height in the cold, and 0.71 eV at 300 K. The two states' parabolas cross 0.55 eV up, which is the classical barrier to capture without light. Any error in HSE06's gap passes into these energies. Stiff modes rule the phonons' mean energy, so the Huang–Rhys factor is a lower bound. The hole is taken from its band's edge, though by this method it first traps itself in this crystal, by 0.73 eV, which would lower the zero-phonon line by as much. In our tests in GaN, this method's emission peaks were 0.15 to 0.9 eV too low.", "F₂, N₂ and O₂ are taken as no richer than at 1000 K and 1 bar, and all else is at 0 K. With the Fermi level less than 0.07 eV below the conduction-band bottom its energy is below zero, so it would form until it had pushed the Fermi level back.", "The level (+1/0) lies inside r²SCAN's own valence band, and would leave the gap if it moved with that edge to HSE06's. By this method, the last hole at a charge of +1 is bound hardly more deeply, if at all, than one that traps itself in the perfect crystal, which gains 0.73 eV with its self-interaction avoided. So it may belong or pass to the host, and that charge may not be stable. Only the nearest neighbours are listed, so longer bonds may be left out. HSE06 often makes so wide a gap too narrow, by a few tenths of an eV or, in the widest, by over 2 eV, so levels may lie further from one edge or both than is given, and one just inside the true gap may be missed. The edges' error also passes into the formation energies of charged states, and of those with a shallow or localised carrier."]}, "run_times": {"this_property": ["Our DFT code, r²SCAN single point (7 atoms, 150 k-points): 5 s on 4 vCPUs (Intel Xeon 6975P-C).", "Our DFT code, HSE06 single point with band energies (7 atoms, 80 k-points, bands at 3 k-points): 20 s on 16 vCPUs (AMD EPYC).", "Our DFT code, r²SCAN single point with band energies (7 atoms, 252 k-points, bands at 4 k-points): 7 s on 4 vCPUs (AMD EPYC).", "Our DFT code, r²SCAN DFPT Γ-point phonons, permittivity and Born charges with their ground state (7 atoms, 150 k-points, further k-points of its own for the field's response): 10 s on 16 vCPUs (AMD EPYC).", "pydefect, finite-size charge corrections, 9 runs: 2 to 4 s each on 4 vCPUs (AMD EPYC), summing to 24 s.", "Its runs, timed or not, include those on the perfect crystal, and any on an element, but not those behind its hull of competing phases."]}}